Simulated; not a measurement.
{"what": "The least recoil energy that knocks F off a surface, as in sputtering and in the ion step of plasma atomic layer etching", "surface": "amorphous HfO₂ with 6.7 OH per nm², then modified (OH replaced by F: 1 in the cell, or 0.8 per nm²)", "kick": "It's given to the F atom, along the outward normal.", "series": "Other records change the material, its ending, the modifier, its coverage, the kicked atoms or the angle.", "method": "Born–Oppenheimer molecular dynamics in plane-wave PAW DFT, with r²SCAN in VASP, a cutoff of 400 eV and no dipole correction. It has Γ alone, Gaussian smearing of 0.08 eV, whose free energy it follows, and the PAW files F, H, Hf_pv and O.", "search": "The kicked atoms are given one common velocity, and the rest start still, at 0 K. Velocity Verlet moves them on VASP's forces, with no thermostat and a time step that keeps each move under about 0.1 Å. As bonds stretch, the electrons are solved again from spin-polarised starts, and a lower state is taken. A trial near the threshold then goes back to about where that state became the lower. The energy that it still gains is added to the outward motion of the kicked atoms and their ligands. A trial ends once the leading atom has turned back, or has come clear, with whatever it carries, by 2.5 Å more than the covalent radii's sum and at least 4 Å, or by 0.8 Å less once it's over the whole slab and pulled by under 0.2 eV/Å. One that does neither in 1.6 ps or 700 steps, or that nears the slab's next image, counts as not leaving. One that is clear counts as leaving if it has energy to spare. That is its kinetic energy along the normal, less the binding that remains and the numerical drift of the total energy, of which a hot molecule, or one with atoms that weren't kicked, is charged only its rise's share. The binding comes from the slab and the fragment calculated apart, each neutral and as it stands. Kicks are tried until one that takes it off and one that doesn't lie within 6%. That assumes that a stronger kick never does less, which can fail where the atom runs into others or can take them with it. Where that seemed likely, a weaker kick was tried too.", "limits": "This is one site and one direction, and counts only the first flight. What leaves is taken to be neutral, and the electrons stay in their lowest state that was found. Their total spin is free to change, which a real flight may be too quick for, and would then cost more. There are no vibrations, which would spread the threshold, and no spin–orbit coupling, which would lower it for a heavy open-shell atom. It isn't the ion energy at which sputtering begins, since an ion passes on only part of its energy, and that has to be turned outwards.", "check_against_measurements": "Three thresholds in r²SCAN were checked against electron-beam damage. A threshold's largest part is the energy to free an atom, which was checked by 24 elements' cohesive energies, without zero-point or spin–orbit terms. In r²SCAN those are a mean of 0.36 eV (6%) off, and the differences between elements 0.51 eV (25%), of which 94% have the right sign. The three thresholds meet the marks that were set beforehand, and those differences miss theirs, of 20%. Neither check has a surface of this sort, so it's unchecked.", "slab": "Hf₂₈FH₁₃O₆₂, over 119 Å². The slab was cut from a glass that the learned potential PET-MAD-S 1.6 quenched from the melt, and that r²SCAN+rVV10 relaxed to zero stress. Its lower part is held, and carries three split water molecules. That potential placed the water, and annealed the slab, and r²SCAN+rVV10 then chose among several forms. Of the surface before its modification: This is one patch of 1.2 nm² of one glass, whose sites differ from each other and from other patches'. The modified layer is the lowest, in r²SCAN+rVV10 in our DFT code, of those that learned potentials proposed after 4,668 trial structures. A plasma leaves a layer that is less ordered, and often thicker. Its lattice is r²SCAN+rVV10's, from our DFT code. Its free atoms were relaxed in r²SCAN in VASP, to a largest force of 0.03 eV/Å.", "threshold_in_r²SCAN": {"eV": 8.17, "between_eV": [7.931, 8.367], "found": "where the spare energy vanishes, by interpolation", "the_F_leaves_just_above_it_as": "F", "ratio_to_the_frozen_removal_energy": 1.1}, "doubts": ["Some of these results are doubtful; see the notes after them."], "the_kicked_atoms": {"about": "In r²SCAN, before the kick. Bonds are judged by distance, up to 1.25 times the covalent radii's sum, but none is counted between a compound's cations, and only one for an H on a non-metal. Bader's charges scatter by about 0.1 e between like atoms.", "kicked_mass_Da": 19.0, "depth_of_the_F_under_the_highest_atom_Å": 0.0, "bonds_to_the_rest_Å": {"F–Hf": [1.97]}, "Bader_charges_e": {"the_kicked_F": -0.74, "mean_of_the_atoms_that_hold_it": {"Hf": 2.67}}, "the_slab's_gap_on_these_k_points_eV": 4.3}, "frozen_removal_energy": {"about": "The energy to take the kicked atoms far away with every atom frozen, theirs and the slab's, as single points on the r²SCAN structure. The slab and the free atoms are each neutral, and each the lowest that a few starting spins led to. The other methods start from r²SCAN's electronic states, and only rVV10 has long-range dispersion. Nothing relaxes, so it's more than a desorption energy.", "eV": {"r²SCAN": 7.41, "r²SCAN+rVV10": 7.44, "PBEsol": 7.65, "RPBE": 7.03, "HSE06": 7.21}, "the_methods": "agree that it costs energy", "spread_eV": 0.62, "spread_%_of_r²SCAN's": 8.4, "moments_in_r²SCAN_μB": {"free F": 1, "the slab that is left": 1.0}}, "trials_in_r²SCAN": [{"kick_eV": 7.931, "outcome": "F comes clear, but would fall back", "after_fs": 56, "steps_calculated": 42, "highest_rise_Å": 3.55, "kinetic_energy_along_the_normal_eV": 2.19, "binding_that_remains_eV": 2.31, "spare_eV": -0.22, "drift_of_the_total_energy_%_of_the_kick": 1.3}, {"kick_eV": 8.367, "outcome": "F leaves", "after_fs": 52, "steps_calculated": 40, "highest_rise_Å": 3.49, "kinetic_energy_along_the_normal_eV": 2.67, "binding_that_remains_eV": 2.38, "spare_eV": 0.18, "drift_of_the_total_energy_%_of_the_kick": 1.3}, {"kick_eV": 8.827, "outcome": "F leaves", "after_fs": 48, "steps_calculated": 39, "highest_rise_Å": 3.46, "kinetic_energy_along_the_normal_eV": 3.16, "binding_that_remains_eV": 2.42, "spare_eV": 0.62, "drift_of_the_total_energy_%_of_the_kick": 1.3}, {"kick_eV": 10.67, "outcome": "F leaves", "after_fs": 39, "steps_calculated": 37, "highest_rise_Å": 3.31, "kinetic_energy_along_the_normal_eV": 5.09, "binding_that_remains_eV": 2.54, "spare_eV": 2.44, "drift_of_the_total_energy_%_of_the_kick": 1.0}], "the_slowest_flight_that_left": {"about": "In r²SCAN, after the kick of 8.367 eV. The rise, the kinetic energy and the pull are along the normal, for the centre of mass of the kicked atoms with any ligands that hung on them, less any that have broken away. Their moment is that within the PAW spheres, which hold only part of it.", "columns": ["fs", "rise_Å", "kinetic_energy_eV", "the_cell's_potential_energy_eV", "pull_back_eV_per_Å", "moment_μB"], "rows": [[5.97, 0.54, 7.34, 1.05, 2.81, 0.0], [12.51, 1.07, 5.91, 2.41, 2.44, 0.0], [18.52, 1.52, 4.94, 3.3, 1.94, 0.0], [26.44, 2.05, 4.04, 4.13, 1.43, 0.0], [35.11, 2.58, 3.4, 4.81, 1.01, 0.0], [42.61, 3.01, 3.02, 5.22, 0.89, 0.0]], "hardest_pull_eV_per_Å": 2.81, "at_a_rise_of_Å": 0.54, "as_F_comes_clear": {"angle_from_the_normal_deg": 10, "kinetic_energy_of_its_sideways_motion_eV": 0.09, "kinetic_energy_of_the_slab_eV": 0.16, "largest_move_of_an_atom_of_the_slab_Å": 0.61}}, "least_energy_of_a_particle_that_could_give_the_kick": {"about": "By the kinematics of one elastic head-on collision, from the r²SCAN threshold. They hold only for one direct hit from behind the atom, as by an electron that has crossed a thin foil, and aren't thresholds for a plasma's ions.", "an_ion_eV": {"He": 14.2, "Ne": 8.18, "Ar": 9.35, "Kr": 13.6, "Xe": 18.5}, "an_electron_keV": 66.4}, "tests_of_the_method": {"The frozen removal energy in r²SCAN on a shifted 2×2 mesh": {"eV": 7.42, "difference_eV": 0.01, "difference_%": 0.1}}, "structure": {"about": "In Å, with atoms counted from 0.", "cell": [[11.045, 0.0, 0.0], [-0.301, 10.819, 0.0], [0.0, 0.0, 26.5]], "symbols": ["O", "O", "O", "Hf", "Hf", "O", "O", "O", "Hf", "O", "Hf", "Hf", "O", "O", "O", "O", "O", "Hf", "O", "Hf", "Hf", "O", "O", "O", "O", "O", "O", "Hf", "O", "O", "Hf", "O", "Hf", "Hf", "O", "Hf", "O", "O", "O", "Hf", "O", "H", "H", "O", "H", "H", "O", "H", "H", "O", "Hf", "O", "O", "O", "O", "O", "Hf", "Hf", "O", "O", "Hf", "O", "O", "Hf", "O", "O", "O", "O", "Hf", "O", "Hf", "O", "Hf", "O", "O", "O", "O", "Hf", "O", "Hf", "O", "Hf", "Hf", "O", "O", "O", "O", "Hf", "O", "O", "O", "O", "Hf", "O", "H", "O", "H", "H", "O", "H", "H", "H", "F", "H"], "positions": [[4.261, 1.958, 4.916], [9.528, 8.735, 4.066], [10.165, 4.413, 4.75], [1.026, 4.792, 4.981], [-0.088, 9.996, 4.558], [4.146, 7.474, 2.655], [6.901, 8.256, 4.61], [1.971, 3.436, 3.627], [3.057, 7.979, 4.209], [5.046, 4.194, 6.951], [2.333, 1.742, 4.914], [5.618, 2.347, 6.356], [9.872, 0.572, 5.287], [7.57, 2.533, 5.751], [1.544, 9.102, 3.87], [0.983, 5.385, 6.872], [2.018, 6.307, 4.3], [8.725, 8.243, 5.782], [9.403, 6.454, 6.39], [8.717, 4.309, 6.109], [5.617, 9.168, 6.042], [10.53, 9.066, 6.431], [4.279, 2.08, 8.061], [5.564, 0.263, 6.567], [1.72, 0.124, 5.932], [3.958, 7.954, 6.117], [6.887, 7.56, 6.973], [8.797, 1.012, 6.78], [7.66, 9.826, 6.836], [9.74, 2.813, 7.216], [-0.152, 6.857, 7.828], [7.726, 4.499, 7.956], [0.732, 10.249, 7.7], [0.517, 3.438, 7.92], [1.548, 3.061, 6.13], [6.206, 5.764, 7.69], [1.466, 8.172, 7.661], [6.846, 1.814, 8.203], [5.192, 9.052, 8.168], [3.387, 7.977, 8.179], [6.962, 5.309, 5.578], [6.879, 6.044, 4.958], [6.892, 8.544, 3.691], [1.034, 0.885, 3.479], [0.503, 1.544, 3.021], [2.618, 3.776, 3.006], [4.565, 9.685, 4.312], [4.377, 10.627, 4.22], [3.936, 6.808, 2.0], [4.18, 6.117, 8.323], [4.028, 4.004, 8.753], [9.41, 8.091, 8.783], [9.953, 0.169, 8.255], [10.308, 5.039, 8.591], [5.768, 4.24, 9.603], [2.795, 10.172, 8.547], [5.155, 0.299, 8.628], [7.382, 8.691, 8.742], [0.965, 1.476, 8.33], [3.892, 2.858, 11.305], [7.474, 3.125, 9.608], [-0.069, 3.152, 10.22], [0.396, 6.867, 9.906], [4.184, 4.654, 12.762], [6.748, 6.881, 9.459], [0.451, 9.909, 9.72], [4.417, 0.18, 10.513], [6.68, 10.449, 9.485], [10.785, 1.064, 9.978], [8.284, 4.696, 10.792], [10.226, 5.151, 10.57], [8.855, 1.724, 10.244], [2.25, 10.092, 10.744], [2.097, 3.846, 9.147], [6.563, 1.864, 11.081], [7.947, 8.758, 10.817], [3.011, 8.11, 10.232], [10.16, 8.595, 10.736], [5.865, 5.344, 11.826], [7.434, 6.69, 11.369], [5.046, 2.807, 13.579], [7.913, 0.132, 11.122], [4.935, 1.329, 12.079], [1.566, 1.225, 11.054], [9.622, 10.517, 11.363], [6.248, 10.708, 12.684], [0.749, 5.05, 11.797], [1.86, 3.324, 11.148], [9.468, 6.836, 11.587], [3.193, 5.194, 10.998], [3.121, 10.681, 12.684], [0.991, 8.61, 11.84], [1.926, 6.801, 11.36], [2.971, 6.443, 13.146], [3.123, 6.916, 13.971], [2.351, 3.603, 13.224], [1.677, 4.168, 13.627], [5.527, 2.936, 14.403], [6.726, 7.639, 12.973], [6.195, 7.143, 13.613], [5.787, 4.895, 10.904], [6.17, 9.787, 13.004], [4.942, 5.367, 14.433], [2.533, 10.719, 13.448]], "held_atoms": [0, 1, 2, 3, 4, 5, 6, 7, 8, 9, 10, 11, 12, 13, 14, 15, 16, 17, 18, 19, 20, 21, 22, 23, 24, 25, 26, 27, 28, 29, 30, 31, 32, 33, 34, 35, 36, 37, 38, 39, 40, 41, 42, 43, 44, 45, 46, 47, 48], "kicked_atoms": [102], "direction_of_the_kick": [0, 0, 1], "moves_of_over_0.2_Å_by_the_end_of_the_trial_at_8.367_eV": {"O 93": [0.23, -0.05, 0.19], "H 94": [-0.04, -0.2, 0.27], "H 96": [0.0, -0.16, 0.15], "H 97": [-0.38, -0.06, 0.23], "H 99": [0.51, 0.2, 0.27], "F 102": [-0.26, -0.23, 3.49]}}, "notes_on_the_results": {"doubts": ["At 8.367 eV, F came clear with no moment, though it has an odd number of electrons when neutral. So it's probably an ion there, and the binding that remains, 2.38 eV (28% of the kick), includes the cost of making it neutral. As an ion, it may leave after a weaker kick."]}, "run_times": ["r²SCAN relaxation in VASP (104 atoms): 503 s on 32 vCPUs (AMD EPYC).", "single point in VASP (r²SCAN), 8 runs (103 to 104 atoms): 157 to 421 s each on 32 vCPUs (AMD EPYC, Intel Xeon).", "single points of a free atom or molecule in VASP, in several spin states (r²SCAN) (1 atoms): 45 s on 16 vCPUs (AMD EPYC).", "a leg of a r²SCAN trajectory in VASP, 4 runs (104 atoms): 2,045 to 3,876 s each on 32 vCPUs (AMD EPYC, Intel Xeon).", "single points in VASP (r²SCAN, r²SCAN+rVV10, PBEsol, RPBE), 2 runs (103 to 104 atoms): 236 to 384 s each on 32 vCPUs (AMD EPYC, Intel Xeon).", "single points of a free atom or molecule in VASP, in several spin states (r²SCAN, r²SCAN+rVV10, PBEsol, RPBE) (1 atoms): 59 s on 16 vCPUs (AMD EPYC).", "r²SCAN single point in VASP, with Bader's charges by critic2 (104 atoms): 136 s on 32 vCPUs (AMD EPYC).", "single points in VASP (r²SCAN, HSE06), 2 runs (103 to 104 atoms): 905 to 1,252 s each on 32 vCPUs (AMD EPYC).", "single points of a free atom or molecule in VASP, in several spin states (r²SCAN, HSE06) (1 atoms): 47 s on 16 vCPUs (AMD EPYC)."]}